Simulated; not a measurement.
{"material": "amorphous SiO₂/largely crystalline HfO₂ with an oxide layer of 75% Ti and 25% In", "family": "dipole layers between amorphous silica and largely crystalline hafnia", "design": {"dopant": "In", "codopant": "Ti", "share": 75}, "added_cations_1e14_per_cm2": {"In": 1.81, "Ti": 5.44}, "method": "Learned potentials made this structure. NEP89 quenched the two films, and PET-MAD relaxed them, and then, with every mass set to 25 u, melted the middle of the stack at 5000 K, held it at 3200 K for 4.5 ps, cooled it to 1400 K in 9 ps and then to 100 K, and relaxed it. r²SCAN at 500 eV (PAW, Γ point, dipole correction) then relaxed it for up to 12 steps, towards 0.12 eV/Å. Atoms tagged 0 stayed where the potentials put them, and those tagged 2 moved as one body. The undoped stacks' and crystalline oxides' values were calculated beforehand in the DFT code, with the same PAW files. A threshold shift is the vacuum step of a blank, which is the same stack with a layer of HfO₂, less this stack's.", "check_against_measurements": "This method missed its check: for six elements, differences between mean shifts were 0.32 V off, where 0.25 was allowed and predicting no change gives 0.44. That supports a large change's direction, and not its size. The other quantities are unchecked. No measured shift was compared for In. Measured with Ti alone, in other stacks: about +0.25 V for 1 nm of its oxide (Maeng et al., Applied Physics Letters 96, 082905, 2010).", "limits": "There is no silicon channel, gate metal or fixed charge, and the layer was put at the interface by hand. The potentials have no explicit long-range electrostatics. PET-MAD's energies favour large dipoles more than r²SCAN's do, so it probably exaggerates differences between layers. The slab's free faces can set its gap. The melt's height is fixed by an assumed volume for each oxide, which the added thickness mostly repeats.", "note": "This is one small glass. Its step scatters from glass to glass by 0.6 to 1.2 V, depending on the layer, so only the mean of many is a prediction. A state's shares are as the DFT code divides it among the atoms, and another division would give other shares.", "zero_of_the_shifts": "The blank only adds HfO₂ to HfO₂, which should shift nothing, yet its vacuum step lies 0.26 ± 0.05 V from that of the stack with no layer, for an unknown cause. So the zero of these shifts is unsure by about that much, and those from the blank were mostly more negative than the measured ones. This layer's mean shift is negative from the blank and positive from the stack with no layer, so the calculation doesn't show which way it moves a threshold.", "threshold_shift_of_all_cells_V": {"mean": -0.133, "standard_error": 0.06, "cells": 127, "mean_from_the_stack_with_no_layer": 0.128}, "r2SCAN": {"vacuum_step_hafnia_less_silica_eV": -1.456, "slab_gap_eV": 3.296, "highest_filled_state_shares": {"O": 0.95, "Si": 0.0, "Hf": 0.03, "Ti": 0.01, "In": 0.0}, "lowest_empty_state_shares": {"O": 0.2, "Si": 0.01, "Hf": 0.04, "Ti": 0.75, "In": 0.0}, "threshold_shift_V": 0.161, "largest_force_left_eV_per_angstrom": 0.266, "dopants": {"In": {"effective_coordination_number": 3.89, "oxygen_bond_angstrom": 2.063, "share_of_its_oxygens_on_Si": 0.75, "share_of_its_oxygens_on_Hf": 0.12}, "Ti": {"effective_coordination_number": 4.67, "oxygen_bond_angstrom": 1.884, "share_of_its_oxygens_on_Si": 0.39, "share_of_its_oxygens_on_Hf": 0.48}}, "Si_O_Si_bridges": 41, "oxygens_on_one_Si": 15, "O_O_bonds": 0}, "structure_from_the_learned_potentials": {"cell_angstrom": [10.5, 10.5, 29.0], "elements": "O O Si O O O O Si O O O Si O O O Si O Si Si O O O O O O O Si O Si Si O O O Si O O Si O Si O Si O O O O Si O O Si O Si O O O O Si O O Si O O Si Si O O Si Si O Si Si O O O O Hf O O O O O O O O O Hf Hf O Hf Hf O O Hf O Hf O O O Hf O Hf Hf O O O O O O Hf Hf O O O Hf Hf O O Hf O Hf O O Hf O O O Hf O O O O Hf Hf O Hf O O O Hf O O O O Hf Hf Ti O O O In O Ti O O O O O Ti In O Ti O O O O Ti Ti O", "tags": "10001001100001100100101100100110101011111001100111110011100001001111001122121112221222121112211211212121222122111212121122221221111222112111212111111111111111111111111", "positions_angstrom": [[6.4, 9.125, 9.958], [10.329, 9.98, 5.555], [3.38, 1.358, 6.258], [6.757, 5.049, 8.452], [0.808, 9.439, 9.99], [6.169, 8.656, 5.754], [4.841, 9.188, 7.937], [6.563, 10.074, 13.082], [5.49, 5.37, 10.872], [3.032, 5.545, 5.33], [8.821, 7.913, 5.631], [7.364, 7.682, 6.298], [7.902, 3.769, 6.483], [8.571, 7.86, 10.492], [2.059, 4.315, 12.081], [0.332, 0.782, 6.373], [10.494, 8.426, 7.663], [4.126, 2.105, 9.265], [10.331, 9.633, 8.752], [9.469, 2.91, 8.479], [9.336, 4.469, 10.776], [4.723, 3.605, 9.079], [3.04, 7.789, 12.618], [5.141, 0.881, 9.607], [10.488, 4.592, 6.775], [1.016, 7.548, 5.364], [10.212, 3.562, 9.791], [3.54, 8.05, 5.992], [9.413, 3.357, 6.918], [3.746, 9.126, 12.124], [9.509, 3.172, 16.026], [0.295, 0.471, 7.977], [0.527, 2.413, 10.749], [10.304, 8.426, 6.033], [5.092, 9.404, 12.932], [1.853, 0.997, 5.937], [2.718, 0.933, 13.987], [3.874, 9.282, 10.517], [0.624, 0.44, 16.363], [5.529, 3.474, 12.716], [1.972, 2.859, 11.508], [9.912, 2.078, 6.051], [6.963, 6.157, 5.994], [6.883, 3.142, 10.576], [0.906, 4.533, 9.244], [3.625, 4.202, 6.096], [1.872, 6.428, 7.495], [2.683, 10.296, 12.694], [7.771, 8.611, 9.294], [3.066, 2.181, 10.527], [6.034, 4.314, 9.752], [1.285, 4.248, 18.08], [3.558, 1.579, 7.865], [3.666, 2.724, 5.406], [1.802, 1.94, 12.942], [5.02, 9.764, 9.451], [4.217, 1.134, 14.463], [4.324, 0.111, 5.791], [2.386, 6.914, 6.011], [5.187, 4.408, 6.463], [7.48, 7.823, 7.898], [8.913, 8.393, 12.032], [4.714, 9.126, 6.336], [2.556, 3.998, 7.319], [7.499, 8.817, 12.706], [6.777, 2.554, 12.141], [5.697, 5.108, 12.497], [2.439, 3.123, 15.485], [6.7, 4.818, 6.84], [1.29, 4.928, 7.731], [9.775, 9.709, 12.37], [8.741, 9.879, 9.002], [6.35, 5.683, 23.606], [1.1, 8.437, 21.845], [2.794, 3.039, 17.396], [1.092, 5.709, 21.654], [9.274, 8.073, 16.448], [2.816, 1.795, 19.161], [6.03, 1.856, 19.416], [4.604, 8.439, 21.834], [4.603, 0.464, 21.649], [6.35, 0.433, 23.601], [6.215, 6.991, 19.983], [2.848, 5.684, 23.6], [9.853, 9.557, 22.143], [8.098, 1.72, 23.238], [2.831, 5.036, 20.097], [8.099, 6.969, 23.236], [1.103, 0.588, 19.51], [4.286, 4.3, 18.025], [8.03, 7.596, 18.567], [4.6, 1.722, 23.232], [4.599, 3.187, 21.843], [4.451, 0.593, 19.475], [6.356, 4.407, 19.981], [9.85, 8.122, 23.67], [9.652, 0.179, 15.806], [7.941, 0.94, 19.42], [6.348, 8.124, 23.658], [4.71, 5.641, 19.55], [4.6, 6.974, 23.227], [4.628, 1.959, 17.123], [6.348, 2.874, 23.667], [6.702, 0.414, 16.996], [1.096, 3.185, 21.843], [9.847, 5.68, 23.606], [8.106, 8.434, 21.845], [9.95, 8.344, 18.478], [9.845, 4.304, 22.136], [9.847, 2.872, 23.663], [6.748, 5.436, 17.761], [9.812, 4.408, 19.977], [8.056, 5.831, 19.552], [2.846, 4.305, 22.136], [10.184, 9.667, 20.003], [2.853, 8.123, 23.657], [2.909, 8.466, 17.55], [9.853, 0.431, 23.615], [9.923, 3.337, 18.028], [4.448, 9.742, 17.985], [2.847, 2.873, 23.663], [2.853, 9.556, 22.132], [8.105, 0.458, 21.658], [4.601, 5.709, 21.65], [9.273, 5.448, 17.76], [1.098, 1.72, 23.235], [2.854, 0.432, 23.6], [2.065, 6.043, 14.67], [4.272, 7.236, 18.363], [6.35, 9.856, 19.907], [6.143, 3.381, 17.913], [6.35, 4.305, 22.137], [8.096, 3.18, 21.843], [1.097, 6.971, 23.234], [9.921, 1.74, 19.515], [6.554, 0.935, 12.162], [8.097, 5.708, 21.654], [0.964, 5.69, 19.532], [8.58, 10.016, 18.105], [2.757, 9.819, 19.994], [1.095, 0.462, 21.654], [8.02, 2.704, 18.296], [6.356, 9.556, 22.132], [6.077, 8.361, 18.503], [3.427, 6.978, 14.234], [1.104, 9.821, 17.559], [3.382, 8.134, 15.704], [9.588, 7.041, 12.626], [0.836, 0.106, 11.6], [0.879, 1.743, 17.357], [8.049, 6.555, 16.675], [1.705, 0.4, 15.135], [4.814, 5.902, 13.567], [6.672, 2.916, 15.797], [8.013, 2.828, 13.151], [6.881, 10.498, 14.627], [8.331, 3.697, 14.849], [1.445, 4.216, 14.108], [1.372, 7.321, 18.324], [5.741, 1.307, 15.725], [9.92, 4.44, 13.714], [7.287, 5.464, 12.667], [6.778, 8.183, 16.53], [7.956, 5.443, 15.277], [8.043, 9.705, 16.267], [9.052, 5.329, 12.385], [9.894, 6.955, 19.95]]}, "structure_after_r2SCAN": {"cell_angstrom": [10.5, 10.5, 29.0], "elements": "O O Si O O O O Si O O O Si O O O Si O Si Si O O O O O O O Si O Si Si O O O Si O O Si O Si O Si O O O O Si O O Si O Si O O O O Si O O Si O O Si Si O O Si Si O Si Si O O O O Hf O O O O O O O O O Hf Hf O Hf Hf O O Hf O Hf O O O Hf O Hf Hf O O O O O O Hf Hf O O O Hf Hf O O Hf O Hf O O Hf O O O Hf O O O O Hf Hf O Hf O O O Hf O O O O Hf Hf Ti O O O In O Ti O O O O O Ti In O Ti O O O O Ti Ti O", "tags": "10001001100001100100101100100110101011111001100111110011100001001111001122121112221222121112211211212121222122111212121122221221111222112111212111111111111111111111111", "positions_angstrom": [[6.4, 9.123, 9.954], [10.329, 9.98, 5.555], [3.38, 1.358, 6.258], [6.757, 5.049, 8.452], [0.8, 9.43, 9.994], [6.169, 8.656, 5.754], [4.841, 9.188, 7.937], [6.463, 9.946, 12.917], [5.476, 5.345, 10.82], [3.032, 5.545, 5.33], [8.821, 7.913, 5.631], [7.364, 7.682, 6.298], [7.902, 3.769, 6.483], [8.57, 7.807, 10.447], [2.074, 4.288, 12.038], [0.332, 0.782, 6.373], [10.494, 8.426, 7.663], [4.125, 2.103, 9.252], [10.331, 9.633, 8.752], [9.469, 2.91, 8.479], [9.27, 4.578, 10.635], [4.723, 3.605, 9.079], [2.882, 7.738, 12.496], [5.127, 0.872, 9.598], [10.488, 4.592, 6.775], [1.016, 7.548, 5.364], [10.187, 3.614, 9.753], [3.54, 8.05, 5.992], [9.413, 3.357, 6.918], [3.644, 9.088, 12.069], [9.55, 2.982, 15.647], [0.295, 0.471, 7.977], [0.455, 2.472, 10.686], [10.304, 8.426, 6.033], [5.029, 9.214, 12.86], [1.853, 0.997, 5.937], [2.667, 1.097, 13.989], [3.846, 9.24, 10.464], [0.528, 0.232, 16.029], [5.551, 3.412, 12.636], [1.912, 2.862, 11.399], [9.912, 2.078, 6.051], [6.963, 6.157, 5.994], [6.872, 3.076, 10.479], [0.912, 4.562, 9.242], [3.625, 4.202, 6.096], [1.872, 6.428, 7.495], [2.702, 10.327, 12.608], [7.767, 8.61, 9.282], [3.02, 2.179, 10.454], [6.039, 4.294, 9.715], [1.212, 4.056, 17.607], [3.558, 1.579, 7.865], [3.666, 2.724, 5.406], [1.681, 1.881, 12.774], [5.009, 9.752, 9.448], [4.249, 1.008, 14.311], [4.324, 0.111, 5.791], [2.386, 6.914, 6.011], [5.187, 4.408, 6.463], [7.48, 7.823, 7.898], [8.9, 8.409, 11.963], [4.714, 9.126, 6.336], [2.556, 3.998, 7.319], [7.449, 8.716, 12.611], [6.719, 2.427, 11.996], [5.705, 5.05, 12.417], [2.452, 2.604, 15.041], [6.7, 4.818, 6.84], [1.29, 4.928, 7.731], [9.644, 9.793, 12.251], [8.739, 9.875, 9.003], [6.262, 5.463, 23.167], [1.012, 8.217, 21.406], [2.736, 2.824, 17.105], [1.004, 5.489, 21.215], [9.203, 7.883, 16.044], [2.707, 1.633, 18.805], [5.982, 1.702, 19.132], [4.516, 8.219, 21.394], [4.514, 0.244, 21.21], [6.262, 0.213, 23.162], [6.134, 6.814, 19.579], [2.76, 5.464, 23.161], [9.765, 9.337, 21.704], [8.01, 1.5, 22.799], [2.745, 4.802, 19.648], [8.011, 6.749, 22.796], [0.986, 0.374, 19.112], [4.192, 4.132, 17.59], [7.952, 7.432, 18.172], [4.512, 1.502, 22.793], [4.511, 2.967, 21.404], [4.407, 0.449, 19.02], [6.26, 4.229, 19.554], [9.762, 7.902, 23.231], [9.579, 0.016, 15.406], [7.83, 0.732, 18.971], [6.26, 7.904, 23.218], [4.615, 5.484, 19.128], [4.512, 6.754, 22.788], [4.576, 1.72, 16.96], [6.26, 2.654, 23.228], [6.703, 0.231, 16.849], [1.008, 2.964, 21.403], [9.759, 5.46, 23.167], [8.018, 8.214, 21.406], [9.895, 8.115, 18.083], [9.757, 4.084, 21.696], [9.758, 2.652, 23.224], [6.638, 5.291, 17.388], [9.744, 4.193, 19.54], [7.972, 5.665, 19.142], [2.758, 4.085, 21.696], [10.117, 9.432, 19.605], [2.765, 7.903, 23.218], [2.808, 8.352, 17.274], [9.765, 0.211, 23.176], [9.846, 3.118, 17.668], [4.411, 9.58, 17.552], [2.759, 2.653, 23.224], [2.765, 9.336, 21.693], [8.017, 0.238, 21.218], [4.513, 5.489, 21.211], [9.189, 5.281, 17.365], [1.01, 1.5, 22.796], [2.766, 0.212, 23.16], [2.118, 5.749, 14.671], [4.175, 7.08, 17.986], [6.268, 9.668, 19.477], [6.079, 3.226, 17.613], [6.262, 4.085, 21.698], [8.008, 2.96, 21.404], [1.009, 6.751, 22.795], [9.81, 1.521, 19.131], [6.406, 0.821, 12.026], [8.009, 5.488, 21.215], [0.882, 5.484, 19.105], [8.63, 9.814, 17.703], [2.685, 9.597, 19.494], [1.007, 0.242, 21.215], [7.946, 2.526, 17.896], [6.268, 9.336, 21.693], [5.989, 8.179, 18.086], [3.328, 6.836, 14.046], [0.961, 9.602, 17.208], [3.291, 8.031, 15.427], [9.63, 7.115, 12.615], [0.839, 0.068, 11.635], [0.786, 1.527, 17.027], [7.95, 6.4, 16.291], [1.673, 0.166, 14.898], [4.816, 5.86, 13.465], [6.602, 2.718, 15.542], [8.009, 2.579, 12.954], [6.836, 10.387, 14.451], [8.26, 3.487, 14.566], [1.304, 4.055, 13.995], [1.302, 7.117, 17.957], [5.709, 1.1, 15.519], [9.845, 4.364, 13.466], [7.297, 5.397, 12.529], [6.708, 8.014, 16.14], [7.824, 5.211, 14.973], [8.026, 9.525, 15.937], [9.054, 5.429, 12.244], [9.807, 6.736, 19.561]]}, "run_times": ["melt and quench of 2 cells with the learned potential PET-MAD, 64 runs (167 atoms): 2,274 to 6,223 s each on 4 vCPUs (AMD EPYC, Intel Xeon).", "r²SCAN relaxation, 128 runs (167 atoms): 106 to 886 s each on 16 vCPUs (AMD EPYC, Intel Xeon).", "HSE06 single point, 4 runs (167 atoms): 436 to 831 s each on 16 vCPUs (AMD EPYC, Intel Xeon)."]}